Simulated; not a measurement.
{"formula": "LaMgGe", "space_group": "Pnma", "property": "plasma frequency and Fermi velocity", "method": {"name": "r²SCAN", "program": "The DFT code and BoltzTraP2 26.3.1", "known_error": "In our tests on 28 metals, its plasma frequencies missed the measured ones by 13% in the median and were mostly too high, most of all in the magnets Fe and FeSn, at 1.7 and 2.6 times the measured."}, "notes": ["BoltzTraP2 interpolated the bands from 320 irreducible k-points. The sums over the Fermi surface are at 300 K, without spin–orbit coupling. The plasma frequency is Drude's, unscreened. All electrons are taken to have one mean free path λ, which isn't calculated. Correlations that make electrons heavier are left out.", "These are the figures of the magnetic order that is given, and can change much with that order."], "caution": "The crystal's structure or ground state is in some doubt; see the notes after the results.", "values": {"plasma_frequency_eV": 2.29, "rms_fermi_velocity_1e5_m_per_s": 3.63, "resistivity_times_mean_free_path_1e-16_ohm_m2": 37.2, "lowest_plasma_frequency_eV": 1.92, "highest_plasma_frequency_eV": 2.77, "resistivity_times_mean_free_path_along_best_axis_1e-16_ohm_m2": 28.3, "resistivity_times_mean_free_path_along_worst_axis_1e-16_ohm_m2": 44.2, "spin_polarisation_of_current_percent": 17}, "structure": {"cell": {"a": 7.636, "b": 4.416, "c": 8.877}, "sites": [["La", "4c", 0.0201, 0.25, 0.1748], ["Mg", "4c", 0.1449, 0.25, 0.5585], ["Ge", "4c", 0.2785, 0.25, 0.8817]], "relaxed_in": "r²SCAN", "starting_structure": "a calculated one from the Alexandria database"}, "ground_state": {"method": "r²SCAN", "program": "dft", "energy_above_hull_meV_per_atom": 10, "magnetic_order": "ferromagnetic", "kind_of_order_is_decided_in_this_method": false}, "notes_on_the_results": {"notes": ["The plasma frequency is 2.77 eV along c, 2.09 along b and 1.92 along a, with a root mean square of 2.29.", "The resistivity times λ is 28.3 × 10⁻¹⁶ Ω m² along c, 44.1 along b and 44.2 along a, with a harmonic mean of 37.2.", "The mean plasma frequency is 1.75 eV for the majority spin and 1.47 eV for the minority spin, which add in squares. In these sums the two spins have 0.16 and 0.22 states per eV and atom, with root-mean-square velocities of 4.27 and 3.08 × 10⁵ m/s. With one relaxation time, the current's spin polarisation is 17%, in favour of the majority spin.", "The remaining notes are on the crystal's structure and ground state.", "The magnetic order is undecided, since the lowest states are too close to rank with confidence. DFT often gives a metal weak moments that the real one lacks, so this one's may not be real."]}, "run_times": {"this_property": ["r²SCAN single point with band energies, 8 runs (12 atoms, 288 k-points, spin-polarised): from 31 s (bands at 60 k-points) to 74 s (bands at 320 k-points) on 16 vCPUs (AMD EPYC), summing to 7.2 min.", "BoltzTraP2, band interpolation and Boltzmann transport, 3 runs (12 atoms, 10 bands): from 4 s (138 irreducible k-points) to 5 s (320 irreducible k-points) on 4 vCPUs (AMD EPYC), summing to 14 s.", "Together these used 1.9 vCPU-hours."]}}